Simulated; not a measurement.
{"formula": "BaSrFe4O8", "space_group": "Cmc2_1", "property": "magnetic ground state among collinear orders", "method": {"name": "r²SCAN+U (U = 2.5 eV on Fe)", "program": "dft", "known_error": "On oxides and halides with a U in our tests, it told rightly whether a magnet has a net moment or is an antiferromagnet in 158 of 184, missed measured ordered moments by 0.3 μB on average, and gave an order to 10 of 11 that really have none. Its competing phases and elements may have used any of our builds. Put on one zero, their energies agreed within 0.13 meV per atom in nine of ten, but about one magnetic run in fifty ended in another state."}, "notes": ["The moments are spins alone, and a site's is that within a sphere whose radius is about 0.4 of its atom's shortest bond.", "A label such as Fe1 counts that element's sites, in the structure's order.", "In our tests on oxides, the gap in r²SCAN with a U missed measured ones by 0.5 eV on average, and was about as often too wide as too narrow."], "caution": "Some of these results are doubtful; see the notes after them.", "values": {"magnetic_order": "antiferromagnetic", "kind_of_order_is_decided_in_this_method": true, "net_moment_μB_per_formula_unit": 0.0, "site_moments_μB": {"Fe1": [3.64, -3.64], "Fe2": [3.67, -3.67]}, "list_of_orders": [{"order": "the ground state's order (spins opposed in all of the Fe1–Fe2 pairs at 3.15 Å, all of the Fe1–Fe1 pairs at 3.16 Å, all of the Fe2–Fe2 pairs at 3.18 Å, all of the Fe1–Fe1 pairs at 3.52 Å and all of the Fe2–Fe2 pairs at 3.79 Å)", "energy_meV_per_magnetic_atom": -296}, {"order": "spins opposed in half of the Fe1–Fe2 pairs at 3.15 Å, all of the Fe1–Fe1 pairs at 3.16 Å, all of the Fe2–Fe2 pairs at 3.18 Å, all of the Fe1–Fe1 pairs at 3.52 Å and all of the Fe2–Fe2 pairs at 3.79 Å", "energy_meV_per_magnetic_atom": -264}, {"order": "spins opposed in all of the Fe1–Fe2 pairs at 3.15 Å, none of the Fe1–Fe1 pairs at 3.16 Å, all of the Fe2–Fe2 pairs at 3.18 Å, all of the Fe1–Fe1 pairs at 3.52 Å and all of the Fe2–Fe2 pairs at 3.79 Å", "energy_meV_per_magnetic_atom": -232}, {"order": "parallel spins", "energy_meV_per_magnetic_atom": 0}]}, "structure": {"cell": {"a": 8.167, "b": 18.859, "c": 5.389}, "sites": [["Ba", "4a", 0, 0.1151, 0], ["Sr", "4a", 0, 0.3684, 0.4679], ["Fe", "8b", 0.2159, 0.2094, 0.4721], ["Fe", "8b", 0.2302, 0.0434, 0.4903], ["O", "4a", 0, 0.046, 0.4862], ["O", "4a", 0, 0.2136, 0.3772], ["O", "8b", 0.1988, 0.3738, 0.8323], ["O", "8b", 0.209, 0.4602, 0.3243], ["O", "8b", 0.222, 0.2054, 0.8195]], "relaxed_in": "r²SCAN+U (U = 2.5 eV on Fe)", "starting_structure": "a calculated one from the Alexandria database"}, "ground_state": {"method": "r²SCAN+U", "program": "dft", "energy_above_hull_meV_per_atom": 13}, "notes_on_the_results": {"notes": ["By their coarse meshes of k-points, the list's energies can be several meV off.", "The crystal lies 13 meV per atom above another structure of this formula, a measured one (COD 2106662) in space group P-31m.", "Spins are opposed in all of the Fe1–Fe2 pairs at 3.13 Å and in all of the Fe1–Fe1 pairs at 3.15 Å. The pairs that O bridges at over 140° are Fe–O–Fe at 3.53 Å (147°) and 3.76 Å (177°), all opposed.", "This is the lowest state found from 53 collinear starts. The list's distances and energies, per Fe, are from rougher runs with fewer k-points, on the structure relaxed from parallel spins. With the two compared states relaxed and with the full k-points, this state lies 313 meV per Fe below parallel spins. The list leaves out further states, from −231 up."]}}